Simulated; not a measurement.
{"formula": "Ag2F", "space_group": "P-3m1", "property": "dilute substitutional solute", "of": {"solute": "La", "on_the_site_of": "Ag"}, "method": {"name": "r²SCAN supercell, relaxed in a fixed cell and corrected for its strain", "program": "dft", "known_error": "In pure non-magnetic metals, plain r²SCAN missed 22 measured heats of solution by 0.13 eV on average and up to 0.5, 32 changes of volume by 0.6 Å³ and up to 3.8, with transition metals' the worst, and 18 bindings with a vacancy by 0.07 eV and up to 0.2, and all three heats at saturation were 0.3 to 0.7 eV too high; no compound was checked."}, "notes": ["One atom of La took the place of one of Ag in a supercell of 48 atoms that repeats every 9.8 Å, and the atoms were relaxed in the fixed cell."], "values": {"replaces": "Ag", "heat_of_solution_from_its_element_eV": -4.47, "chemical_potential_of_the_replaced_atom_for_that_heat_from_its_element_eV": -0.2, "heat_of_solution_at_saturation_eV": 6.14, "change_of_volume_Å3_per_solute_atom": 27.1}, "structure": {"cell": {"a": 2.995, "c": 5.723}, "sites": [["Ag", "2d", "1/3", "2/3", 0.3068], ["F", "1a", 0, 0, 0]], "relaxed_in": "r²SCAN", "starting_structure": "a measured one from the Crystallography Open Database"}, "ground_state": {"method": "r²SCAN", "program": "dft", "energy_above_hull_meV_per_atom": 0, "magnetic_order": "none"}, "notes_on_the_results": {"notes": ["Its heat of solution on Ag is −4.47 eV, counted from double hcp La (space group P6_3/mmc), so dissolving it gives off heat. That is for the growth of the host that favours the solute most, with a chemical potential, counted from the element at 0 K, of −0.20 eV for Ag, in equilibrium with solid Ag₅F₄ from our own calculations. At saturation the heat on Ag is 6.14 eV, with chemical potentials, counted from the elements at 0 K, of −10.41 eV for La and 0.00 eV for Ag, in equilibrium with elemental Ag and solid LaF₃ from the Materials Project. The higher the heat at saturation, the less dissolves there. The other elements' sites weren't calculated, and may be cheaper.", "Relaxing moves the nearest atoms: 3 F by 0.02 to 0.24 Å outwards; 3 Ag by 0.07 Å inwards on average. The La ends 0.80 Å off the site, and as nearest neighbours has 4 F at 2.22 to 2.38 Å. By the cell's stress and the host's bulk modulus, each atom of La would swell the crystal by 27.1 Å³, or 183% of a mean atom's volume. For the fixed cell's strain, 0.21 eV has been taken off its energy there. For a large misfit, larger cells changed the heats by up to 0.2 eV in our three tests, and may change them by more. One Ag lies 5.7 Å away, about as far as the supercell reaches, yet its bond to one F, which is 4.3 Å from the defect, goes from 2.46 to 2.35 Å. So the distortion may be that of the defect and its copies together, and a lone one's may differ. This state has no moments, and no run started with one on the solute.", "No site between the atoms was calculated. The cell was relaxed again after the La had been pushed 0.3 Å off its place, so that no symmetry could hold it. That gained no more than 0.02 eV. A lower form may still have been missed. Zero-point motion and the entropy of vibrations are left out."]}, "run_times": {"this_property": ["Choice of a supercell: 3 s on 16 vCPUs (AMD EPYC).", "r²SCAN single point, 3 runs (3 atoms, 3,456 k-points): 20 to 23 s each on 4 vCPUs (AMD EPYC), summing to 65 s.", "r²SCAN single point, 2 runs (48 atoms): 57 s (3×3×3 k-mesh, spin-polarised) and 2.4 min (6×6×6 k-mesh) on 16 vCPUs (AMD EPYC).", "r²SCAN relaxation in a fixed cell, 3 runs (48 atoms, 3×3×3 k-mesh): from 59 s (5 steps) to 70 s (7 steps) on 16 vCPUs (AMD EPYC), summing to 3.2 min.", "Together these used 1.8 vCPU-hours.", "Its runs, timed or not, include those on the perfect crystal, but not any shared ones behind its elements' energies and its competing phases."]}}